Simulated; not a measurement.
{"formula": "YScRuSi2", "space_group": "I-4m2", "property": "electric field gradients and quadrupole couplings", "method": {"name": "r²SCAN", "program": "dft", "known_error": "In our tests on 74 crystals, 83 quadrupole couplings of various elements lay typically 10% from the measured ones, and within 25% four times in five, though small ones can be far off."}, "notes": ["The gradients are for atoms at rest. Vzz is the tensor's principal value of largest size. A coupling is the size of eQVzz/h, for the isotope's tabulated quadrupole moment Q (Stone, IAEA, INDC(NDS)-0833, 2021)."], "caution": "Some of these results are doubtful; see the notes after them.", "structure": {"cell": {"a": 4, "c": 11.304}, "sites": [["Y", "2a", 0, 0, 0], ["Sc", "2c", 0, 0.5, 0.25], ["Ru", "2d", 0, 0.5, 0.75], ["Si", "4e", 0, 0, 0.396]], "relaxed_in": "r²SCAN", "starting_structure": "a calculated one from the Alexandria database"}, "values": {"sites": {"Y": {"Vzz_1e21_V_per_m2": -1.97, "asymmetry": 0.0}, "Sc": {"Vzz_1e21_V_per_m2": 2.05, "asymmetry": 0.0, "Vzz_axis": "along c", "isotope": "45Sc", "quadrupole_coupling_size_MHz": 10.9, "highest_NQR_line_MHz": 2.34}, "Ru": {"Vzz_1e21_V_per_m2": -0.92, "asymmetry": 0.0, "isotope": "101Ru", "quadrupole_coupling_size_MHz": 10.3, "highest_NQR_line_MHz": 3.09}, "Si": {"Vzz_1e21_V_per_m2": -2.74, "asymmetry": 0.13}}}, "ground_state": {"method": "r²SCAN", "program": "dft", "energy_above_hull_meV_per_atom": 102, "magnetic_order": "none"}, "notes_on_the_results": {"notes": ["At Y, Ru and Si, a coarser mesh of k-points may change the gradient by up to a quarter, or by 0.04 × 10²¹ V/m² where it is small."]}, "run_times": {"this_property": ["r²SCAN single point with electric field gradients, 2 runs (5 atoms): 30 s (2,048 k-points) and 49 s (4,608 k-points) on 4 vCPUs (Intel Xeon)."]}}